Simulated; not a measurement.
{"formula": "TiFe4Pd", "space_group": "F-43m", "property": "optical response and colour of a metal", "method": {"name": "r²SCAN", "program": "dft", "known_error": "In our tests on 21 metals, its reflectance near 633 nm missed the measured one by 4 percentage points in the median, but by 19 to 28 in copper, TiN and AuAl₂, and in an earlier test by 38 in VN."}, "notes": ["The spectrum is that of independent particles, without local fields or spin–orbit coupling. The free electrons' damping isn't calculated, but taken as 0.1 eV. The transitions between bands are smeared by 0.1 eV, and their lifetimes, which would smooth peaks and dips, are left out.", "A reflectance is a flat surface's at normal incidence, and the colour is that of its mirror reflection in daylight. They and ε are means over polarisations. The film is free-standing and has that mean ε, and the sunlight is AM1.5G. The sphere is far smaller than the wavelength, and a value for a range is a mean over photon energy.", "These are the figures of the magnetic order that is given, and can change much with that order. The plasma energy and colour can be far off if the moments are false.", "The lowest plasmon is taken as the first energy at which ε₁ rises through zero with an ε₂ under 2, or under 5 if that zero is sharp. The strongest peak of energy loss can lie far higher. Over 8 eV ε₁ often grazes zero, so the plasmon can be many eV wide, and another zero could have counted. Its energy hasn't been tested against measurement.", "The remaining notes are on the crystal's structure and ground state.", "r²SCAN puts the magnetic metals Cr, Fe and Co too low in energy beside many of their compounds, so one that has been made can seem unstable, most of all where that element is among its competing phases.", "r²SCAN can give a metal moments that are too large, or that the real one lacks, and can choose the wrong order."], "values": {"unscreened_plasma_energy_of_free_electrons_eV": 3.17, "lowest_plasmon_eV": 9.22, "interband_onset_eV": null, "reflectance_percent": {"450 nm": 52, "550 nm": 61, "633 nm": 62, "650 nm": 63}, "permittivity_at_633_nm": {"ε1": -6.0, "ε2": 26}, "interband_ε2": {"0.5 eV": 67, "0.75 eV": 60, "1 eV": 61, "1.25 eV": 42, "1.5 eV": 42, "2 eV": 25, "3 eV": 17, "5 eV": 7.1}, "plasmonic_quality_−ε1/ε2_at_633_nm": 0.23, "colour_CIELAB": {"L*": 82, "a*": -1, "b*": 7, "C*": 7}, "sunlight_absorbed_by_an_opaque_piece_percent": 37, "daylight_through_a_10_nm_film_percent": 20, "absorption_of_a_small_sphere_in_water_um2_per_um3": {"400 to 700 nm": 14, "700 to 1350 nm": 3.4}, "mean_interband_ε2_from_800_to_2500_nm": 53}, "structure": {"cell": {"a": 6.808}, "sites": [["Ti", "4a", 0, 0, 0], ["Fe", "16e", 0.6255, 0.6255, 0.6255], ["Pd", "4c", 0.25, 0.25, 0.25]], "relaxed_in": "r²SCAN", "starting_structure": "a calculated one from the Alexandria database"}, "ground_state": {"method": "r²SCAN", "program": "dft", "energy_above_hull_meV_per_atom": 93, "magnetic_order": "ferrimagnetic"}, "notes_on_the_results": {"notes": ["The mean ε₁ first rises through zero at 0.39 eV, but with an ε₂ of 91 that is too damped to count as a plasmon. The lowest zero that is sharp, or has little loss, is the plasmon at 9.22 eV.", "The mean ε₂ of the transitions between bands is already over 1 at 0.3 eV, the lowest energy that is looked at, so no onset is given. A clear window, in which it stays under 1 just above the plasmon, is looked for only where the plasmon lies under 5 eV.", "The absorption of a small sphere of it in water has no strong, clear peak between 0.5 and 5 eV, but rises to 68 μm² per μm³ by 5 eV. The sphere's plasmon needs ε₁ near −3.5 and a small ε₂."]}, "run_times": {"this_property": ["r²SCAN single point with independent-particle optics (6 atoms, 10×10×10 k-mesh, 109 bands, k·p interpolation between the k-points, spin-polarised): 71 s on 4 vCPUs (AMD EPYC)."]}}